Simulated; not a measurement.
{"formula": "ThNI", "space_group": "P4/nmm", "property": "point defect", "of": {"defect": "Mn on Th's site"}, "method": {"name": "DD-RSH-CAM supercell at one k-point, with the atoms held where r²SCAN+rVV10 left them after a search in PBEsol, and corrected for its size", "program": "VASP 6.6.1, with our DFT code for the band gap and the permittivities, and pydefect 0.10.1 for the correction", "known_error": "Only four levels of V to Ni in semiconductors were checked, which were 0.5 eV from measured ones on average and up to 1.2."}, "notes": ["Charges from +3 to −3 were calculated, in a supercell of 48 atoms whose images lie 11.6 Å apart. There, at one k-point, VASP relaxed 32 defect structures with PBEsol, and then, with r²SCAN+rVV10, the best at each charge that the defect held. A relaxation stops, often at its first step in the second functional, once it is predicted to gain under 4 meV more in the first or 8 meV in the second, and that gain is counted. One that runs out of steps may have up to 50 meV left. The size correction (after Kumagai and Oba) uses a static permittivity of 7 to 22 by axis.", "The remaining notes are on the crystal's structure and ground state.", "The gap in r²SCAN+rVV10 is typically 20 to 30% too narrow, by our tests.", "With spin–orbit coupling a gap in r²SCAN+rVV10 is usually too narrow, so it needn't be nearer the real one than the gap without."], "caution": "Some of these results are doubtful; see the notes after them.", "values": {"host_band_gap_eV": 4.3, "stable_charges": [2, 1, 0, -1, -2], "transition_levels": [{"charges": "+2/+1", "above_valence_band_eV": 0.14, "below_conduction_band_eV": 4.15}, {"charges": "+1/0", "above_valence_band_eV": 0.37, "below_conduction_band_eV": 3.93}, {"charges": "0/-1", "above_valence_band_eV": 0.48, "below_conduction_band_eV": 3.81}, {"charges": "-1/-2", "above_valence_band_eV": 2.31, "below_conduction_band_eV": 1.99}]}, "structure": {"origin_choice": 2, "cell": {"a": 4.108, "c": 9.267}, "sites": [["Th", "2c", 0.25, 0.25, 0.1227], ["N", "2a", 0.75, 0.25, 0], ["I", "2c", 0.25, 0.25, 0.6643]], "relaxed_in": "r²SCAN+rVV10", "starting_structure": "a calculated one from the Materials Project"}, "ground_state": {"method": "r²SCAN+rVV10", "program": "our DFT code", "energy_above_hull_meV_per_atom": 0, "magnetic_order": "none"}, "notes_on_the_results": {"notes": ["VASP then ran DD-RSH-CAM on six of the defect's structures and on the perfect cell, with the atoms held. Those are the states that were stable in r²SCAN or might become so, and the hybrid hasn't tested any other charge. The valence-band top is the perfect cell's highest level, moved by r²SCAN's step from its k-point to the true top, and the gap of 4.3 eV is DD-RSH-CAM's by our DFT code. These values leave out spin–orbit coupling, which narrows the ground state's gap by 0.24 eV. DD-RSH-CAM's share of exact exchange falls from 100% at short range to 18% at long range, which is the inverse of the crystal's electronic permittivity, and is half way between at 0.4 Å. Where a band edge is made of f levels, DD-RSH-CAM's gap can be far too wide. In our tests of CeO₂ and ThO₂, whose f shells are empty, it is 5.0 and 7.3 eV, where HSE06 gives 3.6 and 6.1.", "As the Fermi level rises through the gap, the defect's charge goes from +2 to +1, then 0, then −1, then −2. (+2/+1) lies 0.14 eV above the valence-band top and 4.15 eV below the conduction-band bottom. (+1/0) lies 0.37 eV above the valence-band top and 3.93 eV below the conduction-band bottom. (0/−1) lies 0.48 eV above the valence-band top and 3.81 eV below the conduction-band bottom. (−1/−2) lies 2.31 eV above the valence-band top and 1.99 eV below the conduction-band bottom.", "Counting from the valence-band top, the study from r²SCAN+rVV10's energies, in HSE06's gap of 3.7 eV, has (+2/+1) at 0.23 eV; (+1/0) at 0.39 eV; (0/−1) at 0.56 eV; (−1/−2) at 2.79 eV. That puts (+2/+1) 3.49 eV, (+1/0) 3.32 eV, (0/−1) 3.16 eV and (−1/−2) 0.93 eV below HSE06's conduction-band bottom. Not all of that study's levels are settled.", "At a charge of +2, with one unpaired electron and 62% of the atoms' spin on one Mn, it has 4 N at 1.90 Å, where Th had 4 N at 2.35 Å, and lies 1.3 Å off the site. At a charge of +1, with two unpaired electrons and 70% of the atoms' spin on one Mn, it has 4 N at 1.86 to 1.99 Å, where Th had 4 N at 2.35 Å, and lies 1.1 Å off the site. At a charge of 0, with three unpaired electrons and 78% of the atoms' spin on one Mn, it has 4 N at 1.97 Å, where Th had 4 N at 2.35 Å, and lies 1.0 Å off the site. At a charge of −1, with four unpaired electrons and 93% of the atoms' spin on one Mn, it has 4 N at 2.01 Å, where Th had 4 N at 2.35 Å, and lies 1.0 Å off the site. At a charge of −2, with five unpaired electrons and 97% of the atoms' spin on one Mn, it has 4 N at 2.16 Å, where Th had 4 N at 2.35 Å, and lies 0.7 Å off the site.", "At a charge of +1, DD-RSH-CAM leaves a force of 2.0 eV/Å, net of any in the perfect cell, on an atom, so that state might gain up to some tenths of an eV by relaxing.", "Where Mn has a partly filled d or f shell, its levels are less sure, since its structures and spins are r²SCAN's, and a hybrid too can misplace such a shell. Much of the conduction-band bottom lies on Th, whose 5f levels r²SCAN+rVV10 misplaces, so the defect's levels are less sure than usual. So near the valence-band top, and at so high a charge, (+2/+1) may not lie in the gap at all, given the error of the correction for the cell's size.", "Places off the site weren't searched at a charge of +3, and so small an ion may lie lower at one. Only the nearest neighbours are listed, so longer bonds may be left out.", "The charges +1 and 0 are stable by 0.11 eV at most, which is within this method's error, so they may not all be stable."]}, "run_times": {"this_property": ["Our DFT code, r²SCAN DFPT permittivity and Born charges with their ground state (6 atoms, 64 k-points, 64-point k-mesh for the field's response in a reduced basis): 66 s on 4 vCPUs (Intel Xeon).", "Our DFT code, RPA@r²SCAN dielectric matrix at one q-point with its ground state (6 atoms, 4 k-points, 652 empty bands, 150 eV screening cutoff): 8 s on 16 vCPUs (Intel Xeon).", "Our DFT code, DD-RSH-CAM single point (6 atoms, 36 k-points): 21 s on 16 vCPUs (Intel Xeon).", "Our DFT code, DD-RSH-CAM's screened stand-in single point with band energies (6 atoms, 36 k-points, bands at 2 k-points): 27 s on 16 vCPUs (Intel Xeon).", "Our DFT code, r²SCAN single point, 2 runs (6 atoms): 3 s (64 k-points) and 8 s (256 k-points) on 4 vCPUs (Intel Xeon).", "Our DFT code, r²SCAN single point with band energies, 3 runs (6 atoms): from 4 s (64 k-points, bands at 10 k-points) to 9 s (64 k-points, bands at 55 k-points) on 4 vCPUs (Intel Xeon), summing to 18 s.", "Our DFT code, HSE06 single point with band energies (6 atoms, 36 k-points, bands at 2 k-points): 18 s on 16 vCPUs (Intel Xeon).", "Our DFT code, r²SCAN DFPT Γ-point phonons, permittivity and Born charges with their ground state (6 atoms, 64 k-points, 64-point k-mesh for the field's response in a reduced basis): 2.0 min on 4 vCPUs (Intel Xeon).", "pydefect, finite-size charge corrections, 40 runs: 2 to 3 s each on 4 vCPUs (AMD EPYC), summing to 88 s.", "Its runs, timed or not, include those on the perfect crystal, and the semilocal search for the defect's structures."]}}